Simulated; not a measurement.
{"formula": "HfAgZn2", "space_group": "Cmcm", "property": "optical response and colour of a metal", "method": {"name": "r²SCAN", "program": "dft", "known_error": "In our tests on 21 metals, its reflectance near 633 nm missed the measured one by 4 percentage points in the median, but by 19 to 28 in copper, TiN and AuAl₂, and in an earlier test by 38 in VN."}, "notes": ["The spectrum is that of independent particles, without local fields or spin–orbit coupling. The free electrons' damping isn't calculated, but taken as 0.1 eV. The transitions between bands are smeared by 0.1 eV, and their lifetimes, which would smooth peaks and dips, are left out.", "A reflectance is a flat surface's at normal incidence, and the colour is that of its mirror reflection in daylight. They and ε are means over polarisations. The film is free-standing and has that mean ε, and the sunlight is AM1.5G. The sphere is far smaller than the wavelength, and a value for a range is a mean over photon energy.", "r²SCAN puts the filled d bands of Ag too high, so any transitions from them begin too low, in a true metal by some tenths of an eV.", "The lowest plasmon is taken as the first energy at which ε₁ rises through zero with an ε₂ under 2, or under 5 if that zero is sharp. The strongest peak of energy loss can lie far higher. Over 8 eV ε₁ often grazes zero, so the plasmon can be many eV wide, and another zero could have counted. Its energy hasn't been tested against measurement."], "values": {"unscreened_plasma_energy_of_free_electrons_eV": 4.07, "least_unscreened_plasma_energy_over_polarisations_eV": 3.62, "polarisation_of_plasmon_and_onset": "along a", "lowest_plasmon_eV": 13.19, "interband_onset_eV": null, "reflectance_percent": {"450 nm": 54, "550 nm": 55, "633 nm": 53, "650 nm": 53}, "permittivity_at_633_nm": {"ε1": -0.28, "ε2": 18}, "interband_ε2": {"0.5 eV": 51, "0.75 eV": 41, "1 eV": 39, "1.25 eV": 33, "1.5 eV": 25, "2 eV": 19, "3 eV": 11, "5 eV": 10}, "plasmonic_quality_−ε1/ε2_at_633_nm": 0.02, "colour_CIELAB": {"L*": 79, "a*": -2, "b*": 0, "C*": 2}, "sunlight_absorbed_by_an_opaque_piece_percent": 41, "daylight_through_a_10_nm_film_percent": 23, "width_of_hyperbolic_range_eV": 0.0, "absorption_of_a_small_sphere_in_water_um2_per_um3": {"400 to 700 nm": 17, "700 to 1350 nm": 5.2}, "mean_interband_ε2_from_800_to_2500_nm": 37}, "structure": {"cell": {"a": 4.286, "b": 9.923, "c": 6.281}, "sites": [["Hf", "4c", 0, 0.0816, 0.25], ["Ag", "4c", 0, 0.7945, 0.25], ["Zn", "8f", 0, 0.3811, 0.0514]], "relaxed_in": "r²SCAN", "starting_structure": "a guess, made by putting other elements into a known structure and scaling its cell"}, "ground_state": {"method": "r²SCAN", "program": "dft", "energy_above_hull_meV_per_atom": 127, "magnetic_order": "none"}, "notes_on_the_results": {"notes": ["The free electrons' plasma energy is 4.07 eV (4.5 along a, 4.1 along b and 3.6 along c). The plasmon is given for light polarised along a, where the crystal conducts best. That polarisation's ε₁ first rises through zero at 2.12 eV, but with an ε₂ of 12 that is too damped to count as a plasmon. The lowest zero that is sharp, or has little loss, is the plasmon at 13.19 eV. By axis, the lowest plasmons are: none under 8 eV (a zero at 2.12 eV is too damped) along a, 4.04 eV along b and none under 8 eV (a zero at 0.70 eV is too damped) along c.", "Up to 8 eV, the mean ε₂ of the transitions between bands has a local peak of 10 at 5.0 eV. For light polarised along a, the ε₂ of the transitions between bands is already over 1 at 0.3 eV, the lowest energy that is looked at, so no onset is given. A clear window, in which it stays under 1 just above the plasmon, is looked for only where the plasmon lies under 5 eV.", "At 633 nm, by axis, ε is −3.1 + 13i along a, −3.9 + 24i along b and 6.2 + 18i along c. Depending on the polarisation, it reflects 52% along a, 60% along b and 48% along c, a contrast of 12 points.", "Between 0.5 and 5 eV, a small sphere of it in water absorbs with its most prominent peak at 3.96 eV, where its cross-section for each volume is 52 μm² per μm³ and ε is −0.77 + 4.1i for the polarisation that absorbs most. The sphere's plasmon needs ε₁ near −3.5 and a small ε₂.", "From 2.52 eV to 4.17 eV, ε₁ is negative for one polarisation and positive for another, and that is the widest of several such stretches. But to count as hyperbolic it has to be larger in size than ε₂ in both, and no such range is 0.05 eV wide. Within that stretch it comes nearest at 3.88 eV, where ε is 3.6 + 10i along a, −1.4 + 4.5i along b and −2.8 + 8.0i along c."]}, "run_times": {"this_property": ["r²SCAN single point with independent-particle optics (8 atoms, 480 k-points, 240-point k-mesh for the optics, 121 bands, k·p interpolation between the k-points): 59 s on 4 vCPUs (AMD EPYC)."]}}